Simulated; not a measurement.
{"material": "amorphous Zn₀.₉Ta₀.₁O₁.₁₅ on 4H-SiC", "family": "amorphous insulators on GaN and silicon carbide", "design": {"channel": "4H-SiC", "host": "Zn", "guest": "Ta", "share": 0.1, "nitrogen": 0}, "what": "one periodic stack of amorphous Zn₀.₉Ta₀.₁O₁.₁₅ and 4H-SiC(0001), with two interfaces", "formula": "Ta6Zn51C120H24O78Si120", "method": "Quenched from the melt with the learned potential PET-MAD, and partly relaxed in r²SCAN with the channel's inner planes held. The barriers use this stack's line-up, HSE06 edges for the channel, and dielectric-dependent PBE0 edges for the vibrating glass. The channel is two mirrored halves, whose backs are capped with hydrogen and face each other across a gap.", "check_against_measurements": {"summary": "Barriers for holes were compared with 18 photoemission values from three groups, mostly of simple oxides on GaN. A change of insulator within one group's values was 0.63 eV off, against 1.03 eV for predicting no change, but among the metal oxides alone it was hardly better than predicting no change. Barriers for electrons failed the same check (1.6 eV off, no better than no change), and oxynitrides, the interface's own dipole and the other properties are unchecked.", "properties": {"barrier for holes": {"bar": "missed, with an error in a change of 0.63 eV, where 0.5 was allowed and predicting no change gives 1.03", "least_change_taken_as_resolved": "0.65 eV"}}, "failed": {"barrier for electrons": "an error in a change of 1.63 eV, against a bar of 0.50 and 1.60 for predicting no change"}}, "known_limit": "Against 12 measured cases on GaN and SiC, ten of this method's conduction edges were within about 0.8 eV, as often high as low. MgO's was about 3 eV too low, and that of an oxide of Al and Ti 1.5 eV too high. So a change in the barrier for electrons between insulators was no better than predicting none.", "caveats": ["By our own rule, a cell is partly crystallised if its cations' strongest Bragg peak is over half a perfect crystal's. Glassy ones have 0.15 to 0.4 of it, and some lie between.", "The hybrid's gaps of these glasses can miss those of real films by about 2 eV either way. Silica's is 9.9 eV against a measured 8.9 (Afanas'ev and Stesmans, 2000), and MgO's barriers on GaN are 2.3 eV for holes and 0.1 for electrons, against a measured 1.2 and 2.8 (Supardan and colleagues, 2019)."], "quench_ps": 15.0, "partly_crystallised": false, "strongest_bragg_peak_of_the_cations": 0.312, "barriers_ev": {"electrons": -1.196, "holes": 1.621}, "r2scan_gap_at_one_k_point_ev": 1.921, "largest_force_left_ev_angstrom": 0.064, "structure_from_learned_potential": {"lattice_angstrom": [[9.228, 5.328, 0.0], [-9.228, 5.328, 0.0], [0.0, 0.0, 46.09]], "sites_fractional": [["Si", 0.9974, 0.5026, 0.5951], ["Si", 0.1677, 0.8357, 0.5949], ["Si", 0.999, 0.0047, 0.5938], ["Si", 0.166, 0.3388, 0.5944], ["Si", 0.3328, 0.669, 0.5941], ["Si", 0.3307, 0.1698, 0.5953], ["Si", 0.4971, 0.5023, 0.5943], ["Si", 0.6678, 0.8365, 0.5954], ["Si", 0.4992, 0.0028, 0.5954], ["Si", 0.6637, 0.3357, 0.594], ["Si", 0.835, 0.6706, 0.5948], ["Si", 0.8295, 0.1707, 0.5946], ["C", 0.166, 0.6685, 0.5811], ["C", 0.333, 0.003, 0.5814], ["C", 0.1655, 0.1709, 0.581], ["C", 0.3324, 0.503, 0.5805], ["C", 0.5004, 0.836, 0.5815], ["C", 0.4975, 0.3358, 0.581], ["C", 0.6667, 0.6688, 0.5816], ["C", 0.8317, 0.0037, 0.581], ["C", 0.6638, 0.1689, 0.5808], ["C", 0.8317, 0.503, 0.581], ["C", 0.0008, 0.8368, 0.5812], ["C", 0.9982, 0.3358, 0.5812], ["Si", 0.1665, 0.6669, 0.5401], ["Si", 0.3333, 0.0006, 0.5404], ["Si", 0.1665, 0.1675, 0.54], ["Si", 0.3331, 0.5004, 0.5398], ["Si", 0.5002, 0.8339, 0.5403], ["Si", 0.4994, 0.3336, 0.5401], ["Si", 0.6667, 0.6669, 0.5403], ["Si", 0.8328, 0.0006, 0.5401], ["Si", 0.666, 0.1668, 0.54], ["Si", 0.8331, 0.5006, 0.5401], ["Si", 0.0002, 0.8337, 0.5401], ["Si", 0.9996, 0.3336, 0.5402], ["C", 0.1667, 0.5, 0.5264], ["C", 0.3333, 0.8333, 0.5264], ["C", 0.1667, 1.0, 0.5264], ["C", 0.3333, 0.3333, 0.5264], ["C", 0.5, 0.6667, 0.5264], ["C", 0.5, 0.1667, 0.5264], ["C", 0.6667, 0.5, 0.5264], ["C", 0.8333, 0.8333, 0.5264], ["C", 0.6667, 1.0, 0.5264], ["C", 0.8333, 0.3333, 0.5264], ["C", 0.0, 0.6667, 0.5264], ["C", 0.0, 0.1667, 0.5264], ["Si", 0.1667, 0.5, 0.4853], ["Si", 0.3333, 0.8333, 0.4853], ["Si", 0.1667, 1.0, 0.4853], ["Si", 0.3333, 0.3333, 0.4853], ["Si", 0.5, 0.6667, 0.4853], ["Si", 0.5, 0.1667, 0.4853], ["Si", 0.6667, 0.5, 0.4853], ["Si", 0.8333, 0.8333, 0.4853], ["Si", 0.6667, 1.0, 0.4853], ["Si", 0.8333, 0.3333, 0.4853], ["Si", 0.0, 0.6667, 0.4853], ["Si", 0.0, 0.1667, 0.4853], ["C", 0.1667, 0.6667, 0.4716], ["C", 0.3333, 0.0, 0.4716], ["C", 0.1667, 0.1667, 0.4716], ["C", 0.3333, 0.5, 0.4716], ["C", 0.5, 0.8333, 0.4716], ["C", 0.5, 0.3333, 0.4716], ["C", 0.6667, 0.6667, 0.4716], ["C", 0.8333, 0.0, 0.4716], ["C", 0.6667, 0.1667, 0.4716], ["C", 0.8333, 0.5, 0.4716], ["C", 0.0, 0.8333, 0.4716], ["C", 0.0, 0.3333, 0.4716], ["Si", 0.1667, 0.6667, 0.4307], ["Si", 0.3333, 0.0, 0.4307], ["Si", 0.1667, 0.1667, 0.4307], ["Si", 0.3333, 0.5, 0.4307], ["Si", 0.5, 0.8333, 0.4307], ["Si", 0.5, 0.3333, 0.4307], ["Si", 0.6667, 0.6667, 0.4307], ["Si", 0.8333, 0.0, 0.4307], ["Si", 0.6667, 0.1667, 0.4307], ["Si", 0.8333, 0.5, 0.4307], ["Si", 0.0, 0.8333, 0.4307], ["Si", 0.0, 0.3333, 0.4307], ["C", 1.0, 0.5, 0.4171], ["C", 0.1667, 0.8333, 0.4171], ["C", 0.0, 0.0, 0.4171], ["C", 0.1667, 0.3333, 0.4171], ["C", 0.3333, 0.6667, 0.4171], ["C", 0.3333, 0.1667, 0.4171], ["C", 0.5, 0.5, 0.4171], ["C", 0.6667, 0.8333, 0.4171], ["C", 0.5, 1.0, 0.4171], ["C", 0.6667, 0.3333, 0.4171], ["C", 0.8333, 0.6667, 0.4171], ["C", 0.8333, 0.1667, 0.4171], ["Si", 1.0, 0.5, 0.3761], ["Si", 0.1667, 0.8333, 0.3761], ["Si", 0.0, 0.0, 0.3761], ["Si", 0.1667, 0.3333, 0.3761], ["Si", 0.3333, 0.6667, 0.3761], ["Si", 0.3333, 0.1667, 0.3761], ["Si", 0.5, 0.5, 0.3761], ["Si", 0.6667, 0.8333, 0.3761], ["Si", 0.5, 1.0, 0.3761], ["Si", 0.6667, 0.3333, 0.3761], ["Si", 0.8333, 0.6667, 0.3761], ["Si", 0.8333, 0.1667, 0.3761], ["C", 0.1667, 0.6667, 0.3624], ["C", 0.3333, 0.0, 0.3624], ["C", 0.1667, 0.1667, 0.3624], ["C", 0.3333, 0.5, 0.3624], ["C", 0.5, 0.8333, 0.3624], ["C", 0.5, 0.3333, 0.3624], ["C", 0.6667, 0.6667, 0.3624], ["C", 0.8333, 0.0, 0.3624], ["C", 0.6667, 0.1667, 0.3624], ["C", 0.8333, 0.5, 0.3624], ["C", 0.0, 0.8333, 0.3624], ["C", 0.0, 0.3333, 0.3624], ["H", 0.1667, 0.6667, 0.3392], ["H", 0.3333, 0.0, 0.3392], ["H", 0.1667, 0.1667, 0.3392], ["H", 0.3333, 0.5, 0.3392], ["H", 0.5, 0.8333, 0.3392], ["H", 0.5, 0.3333, 0.3392], ["H", 0.6667, 0.6667, 0.3392], ["H", 0.8333, 0.0, 0.3392], ["H", 0.6667, 0.1667, 0.3392], ["H", 0.8333, 0.5, 0.3392], ["H", 0.0, 0.8333, 0.3392], ["H", 0.0, 0.3333, 0.3392], ["Si", 0.0004, 0.5028, 0.9991], ["Si", 0.1661, 0.8348, 0.0006], ["Si", 0.0039, 0.0064, 0.9997], ["Si", 0.1713, 0.3382, 0.9992], ["Si", 0.3345, 0.6684, 0.0003], ["Si", 0.3325, 0.166, 0.9996], ["Si", 0.5006, 0.5019, 0.0008], ["Si", 0.6686, 0.8375, 0.0], ["Si", 0.5038, 0.0031, 0.0003], ["Si", 0.6665, 0.3353, 0.0], ["Si", 0.8324, 0.6691, 0.9995], ["Si", 0.8343, 0.1713, 0.9994], ["C", 0.1668, 0.668, 0.0133], ["C", 0.3348, 0.0009, 0.0135], ["C", 0.1686, 0.1694, 0.0136], ["C", 0.3351, 0.5032, 0.014], ["C", 0.5021, 0.8356, 0.0139], ["C", 0.4993, 0.3336, 0.0134], ["C", 0.6675, 0.6703, 0.0135], ["C", 0.8354, 0.0043, 0.0128], ["C", 0.6689, 0.1698, 0.0137], ["C", 0.8335, 0.5027, 0.0133], ["C", 0.9999, 0.8368, 0.0133], ["C", 0.0012, 0.3361, 0.0128], ["Si", 0.1665, 0.6666, 0.0545], ["Si", 0.3336, 0.0002, 0.0545], ["Si", 0.167, 0.167, 0.0544], ["Si", 0.3334, 0.5004, 0.0546], ["Si", 0.5004, 0.8335, 0.0547], ["Si", 0.4997, 0.3331, 0.0545], ["Si", 0.6668, 0.6674, 0.0546], ["Si", 0.8338, 0.0009, 0.0544], ["Si", 0.6673, 0.1673, 0.0546], ["Si", 0.8334, 0.5005, 0.0543], ["Si", 0.9999, 0.834, 0.0544], ["Si", 0.0, 0.3338, 0.0541], ["C", 0.1667, 0.5, 0.0682], ["C", 0.3333, 0.8333, 0.0682], ["C", 0.1667, 1.0, 0.0682], ["C", 0.3333, 0.3333, 0.0682], ["C", 0.5, 0.6667, 0.0682], ["C", 0.5, 0.1667, 0.0682], ["C", 0.6667, 0.5, 0.0682], ["C", 0.8333, 0.8333, 0.0682], ["C", 0.6667, 1.0, 0.0682], ["C", 0.8333, 0.3333, 0.0682], ["C", 0.0, 0.6667, 0.0682], ["C", 0.0, 0.1667, 0.0682], ["Si", 0.1667, 0.5, 0.1093], ["Si", 0.3333, 0.8333, 0.1093], ["Si", 0.1667, 1.0, 0.1093], ["Si", 0.3333, 0.3333, 0.1093], ["Si", 0.5, 0.6667, 0.1093], ["Si", 0.5, 0.1667, 0.1093], ["Si", 0.6667, 0.5, 0.1093], ["Si", 0.8333, 0.8333, 0.1093], ["Si", 0.6667, 1.0, 0.1093], ["Si", 0.8333, 0.3333, 0.1093], ["Si", 0.0, 0.6667, 0.1093], ["Si", 0.0, 0.1667, 0.1093], ["C", 0.1667, 0.6667, 0.1229], ["C", 0.3333, 0.0, 0.1229], ["C", 0.1667, 0.1667, 0.1229], ["C", 0.3333, 0.5, 0.1229], ["C", 0.5, 0.8333, 0.1229], ["C", 0.5, 0.3333, 0.1229], ["C", 0.6667, 0.6667, 0.1229], ["C", 0.8333, 0.0, 0.1229], ["C", 0.6667, 0.1667, 0.1229], ["C", 0.8333, 0.5, 0.1229], ["C", 0.0, 0.8333, 0.1229], ["C", 0.0, 0.3333, 0.1229], ["Si", 0.1667, 0.6667, 0.1639], ["Si", 0.3333, 0.0, 0.1639], ["Si", 0.1667, 0.1667, 0.1639], ["Si", 0.3333, 0.5, 0.1639], ["Si", 0.5, 0.8333, 0.1639], ["Si", 0.5, 0.3333, 0.1639], ["Si", 0.6667, 0.6667, 0.1639], ["Si", 0.8333, 0.0, 0.1639], ["Si", 0.6667, 0.1667, 0.1639], ["Si", 0.8333, 0.5, 0.1639], ["Si", 0.0, 0.8333, 0.1639], ["Si", 0.0, 0.3333, 0.1639], ["C", 1.0, 0.5, 0.1774], ["C", 0.1667, 0.8333, 0.1774], ["C", 0.0, 0.0, 0.1774], ["C", 0.1667, 0.3333, 0.1774], ["C", 0.3333, 0.6667, 0.1774], ["C", 0.3333, 0.1667, 0.1774], ["C", 0.5, 0.5, 0.1774], ["C", 0.6667, 0.8333, 0.1774], ["C", 0.5, 1.0, 0.1774], ["C", 0.6667, 0.3333, 0.1774], ["C", 0.8333, 0.6667, 0.1774], ["C", 0.8333, 0.1667, 0.1774], ["Si", 1.0, 0.5, 0.2185], ["Si", 0.1667, 0.8333, 0.2185], ["Si", 0.0, 0.0, 0.2185], ["Si", 0.1667, 0.3333, 0.2185], ["Si", 0.3333, 0.6667, 0.2185], ["Si", 0.3333, 0.1667, 0.2185], ["Si", 0.5, 0.5, 0.2185], ["Si", 0.6667, 0.8333, 0.2185], ["Si", 0.5, 1.0, 0.2185], ["Si", 0.6667, 0.3333, 0.2185], ["Si", 0.8333, 0.6667, 0.2185], ["Si", 0.8333, 0.1667, 0.2185], ["C", 0.1667, 0.6667, 0.2322], ["C", 0.3333, 0.0, 0.2322], ["C", 0.1667, 0.1667, 0.2322], ["C", 0.3333, 0.5, 0.2322], ["C", 0.5, 0.8333, 0.2322], ["C", 0.5, 0.3333, 0.2322], ["C", 0.6667, 0.6667, 0.2322], ["C", 0.8333, 0.0, 0.2322], ["C", 0.6667, 0.1667, 0.2322], ["C", 0.8333, 0.5, 0.2322], ["C", 0.0, 0.8333, 0.2322], ["C", 0.0, 0.3333, 0.2322], ["H", 0.1667, 0.6667, 0.2554], ["H", 0.3333, 0.0, 0.2554], ["H", 0.1667, 0.1667, 0.2554], ["H", 0.3333, 0.5, 0.2554], ["H", 0.5, 0.8333, 0.2554], ["H", 0.5, 0.3333, 0.2554], ["H", 0.6667, 0.6667, 0.2554], ["H", 0.8333, 0.0, 0.2554], ["H", 0.6667, 0.1667, 0.2554], ["H", 0.8333, 0.5, 0.2554], ["H", 0.0, 0.8333, 0.2554], ["H", 0.0, 0.3333, 0.2554], ["O", 0.9223, 0.2726, 0.8531], ["Zn", 0.284, 0.4929, 0.8516], ["Zn", 0.2417, 0.3127, 0.716], ["O", 0.8664, 0.4728, 0.9087], ["O", 0.1826, 0.519, 0.6807], ["O", 0.0089, 0.0171, 0.9633], ["O", 0.1152, 0.8432, 0.8594], ["O", 0.2874, 0.3181, 0.8546], ["O", 0.4388, 0.5445, 0.7919], ["O", 0.2927, 0.746, 0.7639], ["O", 0.9922, 0.5037, 0.9635], ["Zn", 0.0596, 0.3752, 0.7503], ["Zn", 0.9171, 0.6685, 0.8185], ["O", 0.5286, 0.102, 0.7468], ["Zn", 0.578, 0.3545, 0.7106], ["O", 0.8537, 0.9446, 0.9038], ["O", 0.0222, 0.3024, 0.7904], ["Zn", 0.8217, 0.0089, 0.6526], ["O", 0.1992, 0.0855, 0.8979], ["Zn", 0.5722, 0.24, 0.8235], ["Zn", 0.1517, 0.6744, 0.8542], ["O", 0.4989, 0.0005, 0.6309], ["O", 0.7027, 0.9736, 0.8499], ["Zn", 0.7076, 0.2455, 0.766], ["O", 0.5877, 0.8795, 0.7931], ["Zn", 0.8207, 0.3422, 0.9427], ["O", 0.6736, 0.8428, 0.9635], ["Zn", 0.8459, 0.8458, 0.9431], ["Zn", 0.1812, 0.0051, 0.9399], ["Zn", 0.8466, 0.1983, 0.7039], ["O", 0.6694, 0.0234, 0.6913], ["Zn", 0.6657, 0.6733, 0.6541], ["Zn", 0.8182, 0.4929, 0.6536], ["O", 0.6842, 0.0795, 0.9004], ["O", 0.0548, 0.1737, 0.7321], ["Ta", 0.9542, 0.3935, 0.8169], ["Zn", 0.2456, 0.6599, 0.7193], ["Zn", 0.0231, 0.2014, 0.944], ["O", 0.2551, 0.4907, 0.7377], ["O", 0.4289, 0.1162, 0.8572], ["O", 0.0678, 0.6864, 0.7258], ["Zn", 0.6427, 0.7153, 0.8806], ["O", 0.1727, 0.3547, 0.6303], ["O", 0.9855, 0.4988, 0.6301], ["O", 0.7426, 0.653, 0.801], ["Zn", 0.731, 0.5075, 0.7745], ["O", 0.334, 0.6668, 0.63], ["O", 0.088, 0.8381, 0.8029], ["Zn", 0.3354, 0.8402, 0.948], ["O", 0.5928, 0.3995, 0.8493], ["Zn", 0.1816, 0.8876, 0.7073], ["O", 0.8537, 0.3703, 0.6815], ["Zn", 0.4916, 0.6489, 0.9457], ["O", 0.3257, 0.1793, 0.6304], ["O", 0.4975, 0.6351, 0.8501], ["Zn", 0.4625, 0.9306, 0.7727], ["Zn", 0.1305, 0.786, 0.7652], ["O", 0.1795, 0.3426, 0.9645], ["O", 0.5637, 0.3171, 0.7837], ["Zn", 0.4953, 0.3327, 0.9464], ["O", 0.9098, 0.5007, 0.7895], ["O", 0.9854, 0.0267, 0.8547], ["O", 0.49, 0.6644, 0.6798], ["Zn", 0.9769, 0.0164, 0.704], ["O", 0.1143, 0.9811, 0.6818], ["Zn", 0.1619, 0.1643, 0.6552], ["O", 0.6802, 0.8378, 0.6309], ["Zn", 0.3592, 0.7253, 0.8953], ["O", 0.6217, 0.7123, 0.7388], ["O", 0.8439, 0.6777, 0.6312], ["O", 0.5038, 0.5009, 0.9653], ["O", 0.7401, 0.5033, 0.7333], ["O", 0.8669, 0.3116, 0.7386], ["Zn", 0.487, 0.3244, 0.6549], ["O", 0.3323, 0.1606, 0.9638], ["Zn", 0.4916, 0.0021, 0.8811], ["O", 0.1644, 0.8346, 0.9649], ["O", 0.5344, 0.7417, 0.9097], ["Zn", 0.649, 0.1666, 0.655], ["Zn", 0.6223, 0.8318, 0.7046], ["Zn", 0.9079, 0.4953, 0.7163], ["Ta", 0.9983, 0.8899, 0.8817], ["Zn", 0.0439, 0.1414, 0.7726], ["O", 0.319, 0.3471, 0.6771], ["O", 0.8821, 0.9796, 0.7913], ["O", 0.4047, 0.0479, 0.7986], ["O", 0.6662, 0.516, 0.6775], ["O", 0.6604, 0.3312, 0.9644], ["O", 0.3351, 0.8453, 0.6941], ["Zn", 0.5528, 0.5241, 0.8232], ["Zn", 0.4978, 0.0338, 0.7069], ["O", 0.6567, 0.3342, 0.6297], ["O", 0.8308, 0.1731, 0.9627], ["O", 0.1936, 0.5558, 0.8816], ["O", 0.4877, 0.5057, 0.6302], ["O", 0.9336, 0.5346, 0.8462], ["Zn", 0.9992, 0.4177, 0.8914], ["Zn", 0.5179, 0.8079, 0.8321], ["Zn", 0.6591, 0.0012, 0.9398], ["O", 0.4084, 0.3166, 0.7381], ["O", 0.8082, 0.8379, 0.6894], ["O", 0.5244, 0.1998, 0.6836], ["Ta", 0.3307, 0.5234, 0.6597], ["Ta", 0.8493, 0.0919, 0.8779], ["Zn", 0.3353, 0.8418, 0.6519], ["O", 0.7444, 0.2236, 0.8078], ["O", 0.2392, 0.9937, 0.7447], ["Zn", 0.698, 0.7864, 0.7788], ["O", 0.2188, 0.1556, 0.7901], ["O", 0.8191, 0.173, 0.6303], ["O", 0.011, 0.8257, 0.9199], ["Ta", 0.3666, 0.1569, 0.7677], ["O", 0.998, 0.0074, 0.6295], ["O", 0.4854, 0.3517, 0.9061], ["Zn", 0.765, 0.051, 0.8098], ["Zn", 0.0141, 0.8486, 0.6502], ["Zn", 0.2819, 0.9366, 0.8302], ["O", 0.3416, 0.6754, 0.9648], ["Zn", 0.9709, 0.6467, 0.94], ["Zn", 0.7669, 0.4958, 0.8739], ["Zn", 0.9999, 0.3545, 0.6555], ["O", 0.818, 0.7121, 0.8723], ["O", 0.3695, 0.8317, 0.8504], ["O", 0.977, 0.167, 0.6759], ["O", 0.1696, 0.8331, 0.6305], ["Ta", 0.365, 0.2345, 0.8774], ["Zn", 0.7425, 0.661, 0.712], ["Zn", 0.0365, 0.9836, 0.8154], ["Zn", 0.4543, 0.5226, 0.7513], ["O", 0.3449, 0.8874, 0.9091], ["Zn", 0.3005, 0.6049, 0.7884], ["O", 0.9795, 0.2378, 0.9064], ["O", 0.1673, 0.5389, 0.8222], ["O", 0.5108, 0.0015, 0.9649], ["O", 0.8311, 0.6757, 0.964]]}, "structure_after_r2scan": {"lattice_angstrom": [[9.228, 5.328, 0.0], [-9.228, 5.328, 0.0], [0.0, 0.0, 46.09]], "sites_fractional": [["Si", 0.9972, 0.4989, 0.5951], ["Si", 0.1674, 0.8316, 0.5947], ["Si", 0.9985, 0.0002, 0.5938], ["Si", 0.1653, 0.3342, 0.5942], ["Si", 0.332, 0.6638, 0.5941], ["Si", 0.3306, 0.1654, 0.5949], ["Si", 0.4964, 0.4981, 0.5941], ["Si", 0.6667, 0.8317, 0.5954], ["Si", 0.4979, 0.9977, 0.5949], ["Si", 0.6628, 0.3317, 0.5935], ["Si", 0.8339, 0.6662, 0.5946], ["Si", 0.8292, 0.1665, 0.5944], ["C", 0.1657, 0.6647, 0.5812], ["C", 0.3323, 0.9993, 0.5812], ["C", 0.1649, 0.1669, 0.581], ["C", 0.3317, 0.4988, 0.5804], ["C", 0.4994, 0.8314, 0.5815], ["C", 0.4971, 0.3323, 0.5808], ["C", 0.6659, 0.665, 0.5815], ["C", 0.8312, 0.9998, 0.5812], ["C", 0.6635, 0.1651, 0.5808], ["C", 0.8314, 0.4994, 0.581], ["C", 0.0001, 0.833, 0.5812], ["C", 0.9979, 0.3324, 0.5813], ["Si", 0.1665, 0.6662, 0.5401], ["Si", 0.3332, 0.9999, 0.5402], ["Si", 0.1664, 0.1668, 0.54], ["Si", 0.3329, 0.4997, 0.5397], ["Si", 0.5, 0.833, 0.5403], ["Si", 0.4993, 0.333, 0.5399], ["Si", 0.6665, 0.6663, 0.5402], ["Si", 0.8327, 0.0, 0.5401], ["Si", 0.6658, 0.1661, 0.5399], ["Si", 0.833, 0.5, 0.54], ["Si", 0.0001, 0.8331, 0.5401], ["Si", 0.9996, 0.3331, 0.5401], ["C", 0.1667, 0.5, 0.5264], ["C", 0.3333, 0.8333, 0.5264], ["C", 0.1667, 1.0, 0.5264], ["C", 0.3333, 0.3333, 0.5264], ["C", 0.5, 0.6667, 0.5264], ["C", 0.5, 0.1667, 0.5264], ["C", 0.6667, 0.5, 0.5264], ["C", 0.8333, 0.8333, 0.5264], ["C", 0.6667, 1.0, 0.5264], ["C", 0.8333, 0.3333, 0.5264], ["C", 0.0, 0.6667, 0.5264], ["C", 0.0, 0.1667, 0.5264], ["Si", 0.1667, 0.5, 0.4853], ["Si", 0.3333, 0.8333, 0.4853], ["Si", 0.1667, 1.0, 0.4853], ["Si", 0.3333, 0.3333, 0.4853], ["Si", 0.5, 0.6667, 0.4853], ["Si", 0.5, 0.1667, 0.4853], ["Si", 0.6667, 0.5, 0.4853], ["Si", 0.8333, 0.8333, 0.4853], ["Si", 0.6667, 1.0, 0.4853], ["Si", 0.8333, 0.3333, 0.4853], ["Si", 0.0, 0.6667, 0.4853], ["Si", 0.0, 0.1667, 0.4853], ["C", 0.1667, 0.6667, 0.4716], ["C", 0.3333, 0.0, 0.4716], ["C", 0.1667, 0.1667, 0.4716], ["C", 0.3333, 0.5, 0.4716], ["C", 0.5, 0.8333, 0.4716], ["C", 0.5, 0.3333, 0.4716], ["C", 0.6667, 0.6667, 0.4716], ["C", 0.8333, 0.0, 0.4716], ["C", 0.6667, 0.1667, 0.4716], ["C", 0.8333, 0.5, 0.4716], ["C", 0.0, 0.8333, 0.4716], ["C", 0.0, 0.3333, 0.4716], ["Si", 0.1667, 0.6667, 0.4307], ["Si", 0.3333, 0.0, 0.4307], ["Si", 0.1667, 0.1667, 0.4307], ["Si", 0.3333, 0.5, 0.4307], ["Si", 0.5, 0.8333, 0.4307], ["Si", 0.5, 0.3333, 0.4307], ["Si", 0.6667, 0.6667, 0.4307], ["Si", 0.8333, 0.0, 0.4307], ["Si", 0.6667, 0.1667, 0.4307], ["Si", 0.8333, 0.5, 0.4307], ["Si", 0.0, 0.8333, 0.4307], ["Si", 0.0, 0.3333, 0.4307], ["C", 1.0, 0.5, 0.4171], ["C", 0.1667, 0.8333, 0.4171], ["C", 0.0, 0.0, 0.4171], ["C", 0.1667, 0.3333, 0.4171], ["C", 0.3333, 0.6667, 0.4171], ["C", 0.3333, 0.1667, 0.4171], ["C", 0.5, 0.5, 0.4171], ["C", 0.6667, 0.8333, 0.4171], ["C", 0.5, 1.0, 0.4171], ["C", 0.6667, 0.3333, 0.4171], ["C", 0.8333, 0.6667, 0.4171], ["C", 0.8333, 0.1667, 0.4171], ["Si", 1.0, 0.5, 0.3761], ["Si", 0.1667, 0.8333, 0.3761], ["Si", 0.0, 0.0, 0.3761], ["Si", 0.1667, 0.3333, 0.3761], ["Si", 0.3333, 0.6667, 0.3761], ["Si", 0.3333, 0.1667, 0.3761], ["Si", 0.5, 0.5, 0.3761], ["Si", 0.6667, 0.8333, 0.3761], ["Si", 0.5, 1.0, 0.3761], ["Si", 0.6667, 0.3333, 0.3761], ["Si", 0.8333, 0.6667, 0.3761], ["Si", 0.8333, 0.1667, 0.3761], ["C", 0.1667, 0.6667, 0.3624], ["C", 0.3333, 0.0, 0.3624], ["C", 0.1667, 0.1667, 0.3624], ["C", 0.3333, 0.5, 0.3624], ["C", 0.5, 0.8333, 0.3624], ["C", 0.5, 0.3333, 0.3624], ["C", 0.6667, 0.6667, 0.3624], ["C", 0.8333, 0.0, 0.3624], ["C", 0.6667, 0.1667, 0.3624], ["C", 0.8333, 0.5, 0.3624], ["C", 0.0, 0.8333, 0.3624], ["C", 0.0, 0.3333, 0.3624], ["H", 0.1667, 0.6667, 0.3392], ["H", 0.3333, 0.0, 0.3392], ["H", 0.1667, 0.1667, 0.3392], ["H", 0.3333, 0.5, 0.3392], ["H", 0.5, 0.8333, 0.3392], ["H", 0.5, 0.3333, 0.3392], ["H", 0.6667, 0.6667, 0.3392], ["H", 0.8333, 0.0, 0.3392], ["H", 0.6667, 0.1667, 0.3392], ["H", 0.8333, 0.5, 0.3392], ["H", 0.0, 0.8333, 0.3392], ["H", 0.0, 0.3333, 0.3392], ["Si", 0.0006, 0.5002, 0.9999], ["Si", 0.1689, 0.8342, 0.0012], ["Si", 0.0035, 0.0027, 0.9996], ["Si", 0.1706, 0.336, 0.9992], ["Si", 0.335, 0.6658, 0.0005], ["Si", 0.3324, 0.1646, 0.9996], ["Si", 0.5005, 0.4975, 0.001], ["Si", 0.6685, 0.8354, 0.0001], ["Si", 0.5032, 0.0015, 0.0001], ["Si", 0.6664, 0.3332, 0.0002], ["Si", 0.8322, 0.6667, 0.9999], ["Si", 0.8347, 0.1693, 0.9998], ["C", 0.1676, 0.6663, 0.0135], ["C", 0.3356, 0.0004, 0.0137], ["C", 0.168, 0.1672, 0.0134], ["C", 0.3352, 0.5006, 0.014], ["C", 0.5021, 0.8344, 0.0137], ["C", 0.4994, 0.3308, 0.0138], ["C", 0.6671, 0.668, 0.0135], ["C", 0.8356, 0.0021, 0.0128], ["C", 0.6687, 0.1678, 0.0136], ["C", 0.8336, 0.5007, 0.0134], ["C", 0.0008, 0.8345, 0.0133], ["C", 0.0014, 0.3342, 0.0131], ["Si", 0.1667, 0.6662, 0.0546], ["Si", 0.3339, 0.0002, 0.0546], ["Si", 0.1669, 0.1666, 0.0543], ["Si", 0.3334, 0.4999, 0.0546], ["Si", 0.5004, 0.8334, 0.0546], ["Si", 0.4995, 0.3325, 0.0546], ["Si", 0.6666, 0.667, 0.0546], ["Si", 0.8338, 0.0005, 0.0543], ["Si", 0.6671, 0.1668, 0.0546], ["Si", 0.8332, 0.5001, 0.0544], ["Si", 0.0001, 0.8337, 0.0545], ["Si", 0.0, 0.3334, 0.0543], ["C", 0.1667, 0.5, 0.0682], ["C", 0.3333, 0.8333, 0.0682], ["C", 0.1667, 1.0, 0.0682], ["C", 0.3333, 0.3333, 0.0682], ["C", 0.5, 0.6667, 0.0682], ["C", 0.5, 0.1667, 0.0682], ["C", 0.6667, 0.5, 0.0682], ["C", 0.8333, 0.8333, 0.0682], ["C", 0.6667, 1.0, 0.0682], ["C", 0.8333, 0.3333, 0.0682], ["C", 0.0, 0.6667, 0.0682], ["C", 0.0, 0.1667, 0.0682], ["Si", 0.1667, 0.5, 0.1093], ["Si", 0.3333, 0.8333, 0.1093], ["Si", 0.1667, 1.0, 0.1093], ["Si", 0.3333, 0.3333, 0.1093], ["Si", 0.5, 0.6667, 0.1093], ["Si", 0.5, 0.1667, 0.1093], ["Si", 0.6667, 0.5, 0.1093], ["Si", 0.8333, 0.8333, 0.1093], ["Si", 0.6667, 1.0, 0.1093], ["Si", 0.8333, 0.3333, 0.1093], ["Si", 0.0, 0.6667, 0.1093], ["Si", 0.0, 0.1667, 0.1093], ["C", 0.1667, 0.6667, 0.1229], ["C", 0.3333, 0.0, 0.1229], ["C", 0.1667, 0.1667, 0.1229], ["C", 0.3333, 0.5, 0.1229], ["C", 0.5, 0.8333, 0.1229], ["C", 0.5, 0.3333, 0.1229], ["C", 0.6667, 0.6667, 0.1229], ["C", 0.8333, 0.0, 0.1229], ["C", 0.6667, 0.1667, 0.1229], ["C", 0.8333, 0.5, 0.1229], ["C", 0.0, 0.8333, 0.1229], ["C", 0.0, 0.3333, 0.1229], ["Si", 0.1667, 0.6667, 0.1639], ["Si", 0.3333, 0.0, 0.1639], ["Si", 0.1667, 0.1667, 0.1639], ["Si", 0.3333, 0.5, 0.1639], ["Si", 0.5, 0.8333, 0.1639], ["Si", 0.5, 0.3333, 0.1639], ["Si", 0.6667, 0.6667, 0.1639], ["Si", 0.8333, 0.0, 0.1639], ["Si", 0.6667, 0.1667, 0.1639], ["Si", 0.8333, 0.5, 0.1639], ["Si", 0.0, 0.8333, 0.1639], ["Si", 0.0, 0.3333, 0.1639], ["C", 1.0, 0.5, 0.1774], ["C", 0.1667, 0.8333, 0.1774], ["C", 0.0, 0.0, 0.1774], ["C", 0.1667, 0.3333, 0.1774], ["C", 0.3333, 0.6667, 0.1774], ["C", 0.3333, 0.1667, 0.1774], ["C", 0.5, 0.5, 0.1774], ["C", 0.6667, 0.8333, 0.1774], ["C", 0.5, 1.0, 0.1774], ["C", 0.6667, 0.3333, 0.1774], ["C", 0.8333, 0.6667, 0.1774], ["C", 0.8333, 0.1667, 0.1774], ["Si", 1.0, 0.5, 0.2185], ["Si", 0.1667, 0.8333, 0.2185], ["Si", 0.0, 0.0, 0.2185], ["Si", 0.1667, 0.3333, 0.2185], ["Si", 0.3333, 0.6667, 0.2185], ["Si", 0.3333, 0.1667, 0.2185], ["Si", 0.5, 0.5, 0.2185], ["Si", 0.6667, 0.8333, 0.2185], ["Si", 0.5, 1.0, 0.2185], ["Si", 0.6667, 0.3333, 0.2185], ["Si", 0.8333, 0.6667, 0.2185], ["Si", 0.8333, 0.1667, 0.2185], ["C", 0.1667, 0.6667, 0.2322], ["C", 0.3333, 0.0, 0.2322], ["C", 0.1667, 0.1667, 0.2322], ["C", 0.3333, 0.5, 0.2322], ["C", 0.5, 0.8333, 0.2322], ["C", 0.5, 0.3333, 0.2322], ["C", 0.6667, 0.6667, 0.2322], ["C", 0.8333, 0.0, 0.2322], ["C", 0.6667, 0.1667, 0.2322], ["C", 0.8333, 0.5, 0.2322], ["C", 0.0, 0.8333, 0.2322], ["C", 0.0, 0.3333, 0.2322], ["H", 0.1667, 0.6667, 0.2554], ["H", 0.3333, 0.0, 0.2554], ["H", 0.1667, 0.1667, 0.2554], ["H", 0.3333, 0.5, 0.2554], ["H", 0.5, 0.8333, 0.2554], ["H", 0.5, 0.3333, 0.2554], ["H", 0.6667, 0.6667, 0.2554], ["H", 0.8333, 0.0, 0.2554], ["H", 0.6667, 0.1667, 0.2554], ["H", 0.8333, 0.5, 0.2554], ["H", 0.0, 0.8333, 0.2554], ["H", 0.0, 0.3333, 0.2554], ["O", 0.9246, 0.2291, 0.8514], ["Zn", 0.2877, 0.4463, 0.8484], ["Zn", 0.2523, 0.2836, 0.7156], ["O", 0.8625, 0.4208, 0.9055], ["O", 0.1818, 0.503, 0.681], ["O", 0.0058, 0.0066, 0.963], ["O", 0.1198, 0.7998, 0.8593], ["O", 0.2953, 0.2737, 0.8522], ["O", 0.4396, 0.5019, 0.7906], ["O", 0.2984, 0.7128, 0.7624], ["O", 0.994, 0.4995, 0.9641], ["Zn", 0.062, 0.3333, 0.7479], ["Zn", 0.9246, 0.6265, 0.8175], ["O", 0.5345, 0.0654, 0.7459], ["Zn", 0.5878, 0.3327, 0.7096], ["O", 0.8522, 0.9014, 0.9021], ["O", 0.0262, 0.2633, 0.7885], ["Zn", 0.818, 0.9999, 0.6519], ["O", 0.2136, 0.056, 0.8973], ["Zn", 0.5773, 0.1941, 0.8225], ["Zn", 0.1624, 0.6334, 0.8536], ["O", 0.4977, 0.9923, 0.6305], ["O", 0.7027, 0.9351, 0.8488], ["Zn", 0.7139, 0.2084, 0.7648], ["O", 0.5939, 0.8399, 0.7921], ["Zn", 0.8209, 0.3411, 0.9431], ["O", 0.673, 0.84, 0.9634], ["Zn", 0.8406, 0.8329, 0.9424], ["Zn", 0.1795, 0.0035, 0.9399], ["Zn", 0.839, 0.1784, 0.7017], ["O", 0.6712, 0.9952, 0.6915], ["Zn", 0.6663, 0.6618, 0.6535], ["Zn", 0.8193, 0.4831, 0.6529], ["O", 0.6804, 0.0334, 0.8997], ["O", 0.0663, 0.1456, 0.7322], ["Ta", 0.9586, 0.3512, 0.816], ["Zn", 0.2493, 0.6351, 0.7187], ["Zn", 0.0232, 0.1929, 0.9446], ["O", 0.2604, 0.4612, 0.7373], ["O", 0.4351, 0.0733, 0.8569], ["O", 0.0717, 0.6646, 0.7253], ["Zn", 0.6382, 0.6455, 0.88], ["O", 0.1714, 0.3462, 0.6303], ["O", 0.9862, 0.4931, 0.6303], ["O", 0.7498, 0.616, 0.8006], ["Zn", 0.739, 0.4715, 0.7738], ["O", 0.3328, 0.6559, 0.6302], ["O", 0.0939, 0.8009, 0.8024], ["Zn", 0.3381, 0.8357, 0.9469], ["O", 0.5973, 0.356, 0.8475], ["Zn", 0.1814, 0.8644, 0.7059], ["O", 0.8526, 0.3548, 0.6807], ["Zn", 0.4971, 0.6469, 0.9479], ["O", 0.3265, 0.1716, 0.6302], ["O", 0.5016, 0.5893, 0.8483], ["Zn", 0.471, 0.894, 0.7718], ["Zn", 0.1397, 0.7589, 0.7642], ["O", 0.1762, 0.3397, 0.9645], ["O", 0.5725, 0.2816, 0.7828], ["Zn", 0.4952, 0.3276, 0.9454], ["O", 0.9115, 0.46, 0.7889], ["O", 0.9871, 0.9824, 0.8543], ["O", 0.4898, 0.6475, 0.6802], ["Zn", 0.9765, 0.9974, 0.7029], ["O", 0.1182, 0.9661, 0.6817], ["Zn", 0.1615, 0.1532, 0.6543], ["O", 0.6786, 0.8291, 0.631], ["Zn", 0.3564, 0.6567, 0.8978], ["O", 0.6269, 0.6835, 0.7383], ["O", 0.8415, 0.6697, 0.6311], ["O", 0.504, 0.4915, 0.9657], ["O", 0.7464, 0.4799, 0.7325], ["O", 0.8721, 0.2865, 0.7372], ["Zn", 0.4866, 0.3133, 0.6547], ["O", 0.3309, 0.1583, 0.9638], ["Zn", 0.487, 0.9439, 0.8786], ["O", 0.1721, 0.8353, 0.9653], ["O", 0.5349, 0.6759, 0.9085], ["Zn", 0.6479, 0.1602, 0.6524], ["Zn", 0.6287, 0.8081, 0.7054], ["Zn", 0.9159, 0.474, 0.7161], ["Ta", 0.9999, 0.8453, 0.8806], ["Zn", 0.056, 0.1062, 0.7726], ["O", 0.3203, 0.3329, 0.6765], ["O", 0.8906, 0.9421, 0.7902], ["O", 0.4126, 0.0128, 0.7976], ["O", 0.6641, 0.4973, 0.6769], ["O", 0.6608, 0.3288, 0.9646], ["O", 0.3343, 0.823, 0.693], ["Zn", 0.5561, 0.4795, 0.8209], ["Zn", 0.4997, 0.0087, 0.7051], ["O", 0.6556, 0.328, 0.6293], ["O", 0.8326, 0.1711, 0.963], ["O", 0.1958, 0.5037, 0.8795], ["O", 0.4868, 0.4987, 0.63], ["O", 0.9432, 0.494, 0.845], ["Zn", 0.9986, 0.3732, 0.8893], ["Zn", 0.523, 0.763, 0.8309], ["Zn", 0.664, 0.0053, 0.9413], ["O", 0.4165, 0.2856, 0.7374], ["O", 0.8123, 0.814, 0.6893], ["O", 0.5259, 0.1783, 0.6828], ["Ta", 0.3312, 0.5115, 0.6595], ["Ta", 0.8451, 0.0472, 0.8778], ["Zn", 0.3343, 0.8301, 0.6509], ["O", 0.7496, 0.1819, 0.8062], ["O", 0.2461, 0.9634, 0.744], ["Zn", 0.7082, 0.7509, 0.7783], ["O", 0.2287, 0.1192, 0.7903], ["O", 0.8196, 0.167, 0.6303], ["O", 0.0212, 0.8077, 0.92], ["Ta", 0.3755, 0.1244, 0.767], ["O", 0.997, 0.9996, 0.6296], ["O", 0.4952, 0.3242, 0.9046], ["Zn", 0.77, 0.0097, 0.8091], ["Zn", 0.0125, 0.8392, 0.6497], ["Zn", 0.2854, 0.8973, 0.8288], ["O", 0.3428, 0.6706, 0.9649], ["Zn", 0.9938, 0.6569, 0.9452], ["Zn", 0.7703, 0.4475, 0.8721], ["Zn", 0.001, 0.3453, 0.6547], ["O", 0.8241, 0.6657, 0.8722], ["O", 0.3706, 0.7887, 0.8467], ["O", 0.9763, 0.1513, 0.6761], ["O", 0.1693, 0.8265, 0.6303], ["Ta", 0.3781, 0.1998, 0.8761], ["Zn", 0.7478, 0.6366, 0.7112], ["Zn", 0.0397, 0.9433, 0.8152], ["Zn", 0.4621, 0.4924, 0.75], ["O", 0.3487, 0.8254, 0.9073], ["Zn", 0.3004, 0.5626, 0.7855], ["O", 0.9783, 0.194, 0.9054], ["O", 0.1724, 0.4958, 0.82], ["O", 0.5084, 0.9999, 0.9644], ["O", 0.833, 0.6718, 0.9643]]}, "definitions": "The barrier for holes is the channel's valence edge less the insulator's, and that for electrons is the insulator's conduction edge less the channel's. By our own rule, the glass's valence edge passes over one filled level for every 20 anions, which in oxides usually puts it 0.2 to 0.7 eV under the highest, and with nitrogen can put it further. Its conduction edge passes over up to as many empty levels that are spread over fewer than ten atoms.", "run_times": ["r²SCAN and HSE06 on the channel's crystal (8 atoms): 8 s on 16 vCPUs (Intel Xeon).", "melt, quench and vibrations of the glass with PET-MAD, 6 runs (131 atoms): 2,982 to 3,126 s each on 4 vCPUs (AMD EPYC).", "r²SCAN relaxation of the glass in the DFT code, 6 runs (131 atoms): 144 to 1,215 s each on 16 vCPUs (AMD EPYC, Intel Xeon).", "levels of the glass in the DFT code, once with HSE06 and twice with dielectric-dependent PBE0, 6 runs (131 atoms): 438 to 1,562 s each on 16 vCPUs (AMD EPYC, Intel Xeon).", "melt and quench of the insulator on the channel with PET-MAD, 10 runs (303 atoms): 1,312 to 2,355 s each on 16 vCPUs (AMD EPYC).", "r²SCAN relaxation of the stack in the DFT code, 10 runs (399 atoms): 223 to 503 s each on 16 vCPUs (AMD EPYC, Intel Xeon)."]}